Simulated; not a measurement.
{"formula": "LaEuAu2", "space_group": "P2_1/m", "property": "Mössbauer parameters", "of": {"nucleus": "151Eu"}, "method": {"name": "r²SCAN", "program": "dft", "known_error": "In our tests its isomer shifts missed 26 measured ones by 1.3 mm/s on average, of a range of 14."}, "notes": ["The parameters are for atoms at rest. Velocities are for the γ ray of 21.54 keV. The coupling is eQVzz, for the ground level's tabulated quadrupole moment Q of +903 mb (Stone, IAEA, INDC(NDS)-0833, 2021).", "The isomer shift is against EuF₃, from the density at the nucleus by a straight line that is fitted to the measured shifts of 26 sites. It spreads the shifts of Eu(II) about half as widely again as they are measured. For Eu(III) it has held only in oxides and a fluoride. Beside Cl and Br, r²SCAN left that ion partly divalent, and its shift 4 mm/s too low. We haven't compared this nucleus's calculated couplings with measured ones.", "Spin–orbit coupling is left out, which can move the gradients at and beside Eu and Au. In our tests it moved some heavy elements' by next to nothing, and Bi's in Bi₂Se₃ by over half.", "The gradients are those of the magnetic state, whose order, uneven filling of the orbitals or slight distortion can give a site a gradient or an asymmetry that the structure's symmetry forbids.", "In a metal, Eu that is really trivalent or of intermediate valence can come out too nearly divalent, with a shift that is several mm/s too low.", "The remaining notes are on the crystal's structure and ground state.", "r²SCAN puts Eu's filled 4f levels too high, which narrows the gap of a compound of divalent Eu or closes it, and its volume can be 5% too small.", "r²SCAN can choose the wrong magnetic order in a metal."], "caution": "The crystal's structure or ground state is in some doubt; see the notes after the results.", "structure": {"cell": {"a": 5.922, "b": 4.822, "c": 7.665, "beta": 91.46}, "sites": [["La", "2e", 0.1454, 0.25, 0.314], ["Eu", "2e", 0.3562, 0.25, 0.8144], ["Au", "2e", 0.654, 0.25, 0.4637], ["Au", "2e", 0.8553, 0.25, 0.9581]], "relaxed_in": "r²SCAN", "starting_structure": "a calculated one from the Open Quantum Materials Database"}, "values": {"sites": {"Eu": {"isomer_shift_mm_per_s": -6.6, "quadrupole_coupling_mm_per_s": 9.38, "Vzz_1e21_V_per_m2": 7.46, "asymmetry": 0.75, "Vzz_axis": "at 17° to its shortest bond (to Au)"}}}, "ground_state": {"method": "r²SCAN", "program": "dft", "energy_above_hull_meV_per_atom": 3, "magnetic_order": "antiferromagnetic", "kind_of_order_is_decided_in_this_method": false}, "notes_on_the_results": {"notes": ["No hyperfine field is given, since in our tests at Eu and Gd its contact part was 3 to 8 times the whole measured field.", "The remaining notes are on the crystal's structure and ground state.", "Learned potentials relaxed some other structures of this formula and put them higher, and DFT didn't calculate them, so one may still be lower.", "The magnetic order is undecided, since the lowest states are too close to rank with confidence."]}, "run_times": {"this_property": ["r²SCAN single point with electric field gradients, 2 runs (16 atoms, spin-polarised): 75 s (200 k-points) and 2.6 min (432 k-points) on 16 vCPUs (Intel Xeon)."]}}